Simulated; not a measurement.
{"formula": "Ca(PF6)F", "space_group": "P-1", "property": "spin–orbit splittings at the band edges", "method": {"name": "r²SCAN with spin–orbit coupling", "program": "dft", "known_error": "In our tests on 11 semiconductors with no atom heavier than tellurium, r²SCAN's split-off energies were typically 5% under the measured ones (in Carrier and Wei, arXiv:cond-mat/0403409), while its gaps are usually too narrow, and its spin splittings have had only one test against measurement (Sakano et al., arXiv:1205.3005)."}, "notes": ["The bands, and so the gap, were made self-consistent with spin–orbit coupling, with no atom moved.", "The crystal has an inversion, which with time reversal keeps every level twofold, so no band's spins are split.", "Coordinates of k are in the reciprocal axes of the conventional cell.", "The remaining notes are on the crystal's structure and ground state.", "The gap of a halide in r²SCAN is typically 25 to 35% too narrow, by our tests."], "values": {"r²SCAN_gap_without_the_coupling_eV": 8.35, "r²SCAN_gap_with_the_coupling_eV": 8.35, "valence_top_at": "zone-boundary point k = (0, 0, 0.5)", "conduction_bottom_at": "Γ", "valence_spin_splitting_meV": 0, "valence_spin_splitting_coefficient_α_eV_Å": 0, "conduction_spin_splitting_meV": 0, "conduction_spin_splitting_coefficient_α_eV_Å": 0}, "structure": {"cell": {"a": 4.449, "b": 7.227, "c": 6.987, "alpha": 75.19, "beta": 85.89, "gamma": 77.79}, "sites": [["Ca", "2i", 0.2188, 0.161, 0.3294], ["P", "2i", 0.3238, 0.3138, 0.8095], ["F", "2i", 0.0755, 0.1964, 0.9332], ["F", "2i", 0.0863, 0.5197, 0.8053], ["F", "2i", 0.1819, 0.3076, 0.6035], ["F", "2i", 0.267, 0.9003, 0.5957], ["F", "2i", 0.4296, 0.5692, 0.3066], ["F", "2i", 0.4404, 0.8918, 0.1903], ["F", "2i", 0.458, 0.3138, 0.0201]], "relaxed_in": "r²SCAN", "starting_structure": "a guess, made by putting other elements into another crystal's structure, and relaxing or resizing it with learned potentials"}, "ground_state": {"method": "r²SCAN", "program": "dft", "energy_above_hull_meV_per_atom": 0, "magnetic_order": "none"}, "notes_on_the_results": {"notes": ["Without the coupling, neither edge is a threefold level that lies clear of the other bands, so no split-off energy is given."]}, "run_times": {"this_property": ["r²SCAN+SOC single point with band energies (18 atoms, 45 k-points, with a search for the band edges over many further k-points): 11 s on 16 vCPUs (AMD EPYC)."]}}